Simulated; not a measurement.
{"formula": "TiIrPtAl", "space_group": "I-4m2", "property": "surface energy and work function", "of": {"face": "(0 0 1)", "terminations": ["TiAl, with IrPt at 1.81 Å beneath it as cut", "IrPt, with TiAl at 1.81 Å beneath it as cut"]}, "method": {"name": "r²SCAN on a slab", "program": "dft", "known_error": "In our r²SCAN tests, work functions were 0.2 eV too low on average and up to 0.7 (37 faces of 16 crystals), and five elements' mean surface energies within 21% of measurement; compounds' are untested."}, "notes": ["The surface stress is rough: in our test on one face of a metal, it went from 0.8 to 1.9 N/m with the mesh and the thickness.", "The cut breaks 12.5 Ir–Al (2.70 Å), 12.5 Pt–Al (2.70 Å), 12.5 Ti–Ir (2.70 Å) and 12.5 Ti–Pt (2.70 Å) bonds per nm², for the two new faces together.", "The slab's two sides differ, so its energy and stress are their means, and any pair of numbers is in the order of the terminations.", "The slab is bare and stoichiometric. A learned potential (PET-OMat) chose its cut and starting positions, from which r²SCAN relaxed it, with its middle held. A reconstruction may have been missed, and no other thickness was tried.", "The values leave out spin–orbit coupling."], "values": {"mean_surface_energy_J_per_m2": 2.54, "work_function_eV": [3.93, 4.77], "mean_tensile_surface_stress_averaged_over_directions_N_per_m": 1.3, "outer_atoms_move_out_from_slab_middle_A": [{"Ti": -0.01, "Al": -0.07}, {"Ir": -0.22, "Pt": -0.14}]}, "structure": {"cell": {"a": 4.007, "c": 7.249}, "sites": [["Ti", "2a", 0, 0, 0], ["Ir", "2c", 0, 0.5, 0.25], ["Pt", "2d", 0, 0.5, 0.75], ["Al", "2b", 0, 0, 0.5]], "relaxed_in": "r²SCAN", "starting_structure": "a calculated one from the Alexandria database", "slab": {"atoms": 16, "thickness_A": 14.5, "surface_cell": {"a": 4.01, "b": 4.01, "gamma": 90.0}}}, "ground_state": {"method": "r²SCAN", "program": "dft", "energy_above_hull_meV_per_atom": 8, "magnetic_order": "none"}, "notes_on_the_results": {"notes": ["Another cut of this face gives 2.58 J/m².", "Another cut of this face gives 2.51 J/m²."]}, "run_times": {"this_property": ["The learned potential PET-OMat, first guess at the structure, which DFT may not use (4 atoms): 6 s on 4 vCPUs (AMD EPYC).", "The learned potential PET-OMat, screening and relaxations of candidate slabs, 3 runs (at most 112 atoms): from 28 s (1 face) to 99 s (13 faces) on 16 vCPUs (AMD EPYC), summing to 2.6 min.", "r²SCAN relaxation in a fixed cell, 6 runs (cell with vacuum): from 27 s (16 atoms, 81 k-points, 5 steps) to 2.5 min (32 atoms, 40 k-points, 6 steps) on 16 vCPUs, summing to 6.6 min.", "r²SCAN single point, 8 runs: from 14 s (8 atoms, 1,800 k-points) to 1.9 min (28 atoms, 120 k-points, cell with vacuum) on 16 vCPUs, summing to 5.5 min.", "r²SCAN single point, 3 runs (4 atoms): from 79 s (3,528 k-points) to 83 s (3,724 k-points) on 4 vCPUs (Intel Xeon), summing to 4.0 min.", "Together these used 4.2 vCPU-hours.", "These runs were for 6 cuts of its faces together."]}}